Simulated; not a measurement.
{"guest": "Ag", "face": "MnP-type RhSi(011)", "about": "Ag in place of Rh, from the face inwards. That bears on whether it gathers at the face of a growing film of RhSi, or is buried in it. The face was cut from the crystal with a = 5.57, b = 3.11, c = 6.39 Å, with Si outermost.", "method": "Plane-wave PAW DFT in VASP 6.6.1, with its usual datasets at 450 eV. rev-vdW-DF2 made the structures, from the proposals of the learned potential PET-MAD. RPBE, BEEF-vdW and r²SCAN+rVV10 are single points on those, with all lengths scaled to each one's own lattice. The face is an ideal one, in a small cell with no other defect, and energies are electronic unless they say otherwise. The slab is Rh32Si32, 9.8 Å thick with its lowest 20 atoms held, in a cell of 0.79 nm² by 23.6 Å. Its k-mesh is 3×3 for structures and 4×4 shifted for energies, which are extrapolated from a Gaussian smearing of 0.2 eV, and have a dipole correction. The slab's runs have no spin, and each state was tested for a magnet from one start in rev-vdW-DF2. Against rev-vdW-DF2's, lengths are +0.8% in RPBE, +0.5% in BEEF-vdW, -0.5% in r²SCAN+rVV10. The guest is counted from solid Ag, and the atom that it replaces from solid Rh, which needn't be in equilibrium with this compound.", "search": "One Rh atom was replaced in each of 3 of its planes. At each site, PET-MAD relaxed 32 starts up to 1.5 Å off the site, and DFT the lowest one or two that stayed within 2.4 Å of it and left the other atoms on theirs. Any structure in which whole planes of the film had slid was set aside, even if lower, since these values are for the unfaulted film. The guest may be lower between the atoms, on top of the face, or where a neighbour has filled the site, none of which is sought here, and nor is any barrier.", "known_errors": ["Our check against measurements, mostly quoted ones, had only lone atoms in pure metals, with no halogen and only two on a lattice site. It added the interstitials' zero-point energies. For the deepest H's energy against the enthalpy of solution in the bulk, in 14 cases (H), rev-vdW-DF2 was off by a mean 0.11 eV (24% of their mean size), and by 21% in the changes between them, which met our mark. The first figure is 42% in RPBE, 52% in BEEF-vdW and 23% in r²SCAN+rVV10. For the face's state against the deepest, beside the enthalpy of segregation, in 15 cases (C, S, Si and H), rev-vdW-DF2 was off by a mean 0.29 eV (23% of their mean size), and by 56% in the changes between them, which missed our mark. The first figure is 25% in RPBE, 25% in BEEF-vdW and 30% in r²SCAN+rVV10. Those on a lattice site were off by 0.70 eV (50%) and 0.75 eV (79%), against measurements that we had marked beforehand as weak.", "In random samples, the differences between a case's states and tops moved by a mean 0.01 eV (1% of their mean size) and at most 0.10 eV, in 174 cases, with two more k-points each way in rev-vdW-DF2. Lone atoms' formation energies then moved by a mean 0.01 eV (1% of their mean size) and at most 0.14 eV, in 171 cases. The Bader charges' grid wasn't tested.", "Our DFT code, a second code with its own datasets, differed on the energies between states and tops by a mean 0.02 eV (1% of their mean size) and at most 0.14 eV, in 122 cases, and in r²SCAN+rVV10 by a mean 0.02 eV (1% of their mean size) and at most 0.15 eV, in 122 cases. It didn't repeat the formation energies.", "On lattice sites, a larger slab moved those differences in rev-vdW-DF2 by a mean 0.11 eV (13% of their mean size) and at most 0.53 eV, in 18 cases, and the formation energies by a mean 0.09 eV (5% of their mean size) and at most 0.59 eV, in 20 cases.", "Between the atoms, a larger slab moved those differences in rev-vdW-DF2 by a mean 0.08 eV (4% of their mean size) and at most 0.37 eV, in 9 cases, and the formation energies by a mean 0.05 eV (4% of their mean size) and at most 0.20 eV, in 9 cases.", "With three times the starts, on the same potential, 1 of 119 states and 1 of 15 tops were new or over 0.05 eV lower."], "sites": [{"site_under_the_outermost_atoms_Å": 0.5, "the_guest_lies": "in the site", "formation_energy_eV": {"rev-vdW-DF2": 1.55, "RPBE": 1.69, "BEEF-vdW": 1.76, "r²SCAN+rVV10": 1.78, "range": "0.23 eV, 14% of their mean size", "signs": "agree"}, "energy_over_that_at_3.3_Å_eV": {"rev-vdW-DF2": -0.46, "RPBE": -0.44, "BEEF-vdW": -0.48, "r²SCAN+rVV10": -0.45, "range": "0.04 eV, 9% of their mean size", "signs": "agree"}, "in_rev-vdW-DF2": {"move_off_the_site_Å": 0.41, "height_over_the_clean_face's_outermost_atoms_Å": -0.13, "nearest_neighbours_Å": {"Si": [2.49, 2.51, 2.54, 2.67, 2.8], "Rh": [2.83, 2.87, 2.96]}, "bader_charge_e": -0.18, "largest_move_of_a_film_atom_Å": 0.18, "it_and_its_neighbours_Å": "Ag 0.00 0.00 -0.13; Si -2.39 -0.65 0.10; Si -0.20 2.14 -1.42; Si 1.01 -2.32 0.07; Si 2.29 -0.56 -1.37; Si -0.27 -1.33 -2.58; Rh 2.15 1.74 -0.74; Rh -1.20 -2.54 -0.71; Rh -2.42 1.61 -0.68"}}, {"site_under_the_outermost_atoms_Å": 0.8, "the_guest_lies": "in the site", "formation_energy_eV": {"rev-vdW-DF2": 1.5, "RPBE": 1.64, "BEEF-vdW": 1.72, "r²SCAN+rVV10": 1.68, "range": "0.22 eV, 13% of their mean size", "signs": "agree"}, "energy_over_that_at_3.3_Å_eV": {"rev-vdW-DF2": -0.52, "RPBE": -0.49, "BEEF-vdW": -0.53, "r²SCAN+rVV10": -0.55, "range": "0.06 eV, 11% of their mean size", "signs": "agree"}, "in_rev-vdW-DF2": {"move_off_the_site_Å": 0.46, "height_over_the_clean_face's_outermost_atoms_Å": -0.34, "nearest_neighbours_Å": {"Si": [2.49, 2.53, 2.53, 2.57, 2.88], "Rh": [2.8, 2.8, 2.92]}, "bader_charge_e": -0.2, "largest_move_of_a_film_atom_Å": 0.23, "it_and_its_neighbours_Å": "Ag 0.00 0.00 -0.34; Si 2.22 0.41 -1.39; Si -2.43 0.49 0.16; Si 0.04 -2.48 0.16; Si -1.03 2.11 -1.39; Rh -2.15 -1.79 -0.45; Rh 1.20 2.52 -0.51; Si -1.17 -1.41 -2.57; Rh 2.26 -1.83 -0.51"}}, {"site_under_the_outermost_atoms_Å": 3.3, "the_guest_lies": "in the site", "formation_energy_eV": {"rev-vdW-DF2": 2.01, "RPBE": 2.13, "BEEF-vdW": 2.25, "r²SCAN+rVV10": 2.23, "range": "0.24 eV, 11% of their mean size", "signs": "agree"}, "in_rev-vdW-DF2": {"move_off_the_site_Å": 0.11, "height_over_the_clean_face's_outermost_atoms_Å": -3.21, "nearest_neighbours_Å": {"Si": [2.53, 2.54, 2.56, 2.59, 2.63, 2.64], "Rh": [2.81, 2.82, 2.89, 2.95]}, "bader_charge_e": -0.25, "largest_move_of_a_film_atom_Å": 0.23, "it_and_its_neighbours_Å": "Ag 0.00 0.00 -3.21; Si -0.03 2.39 -2.41; Si 1.25 0.42 -5.39; Si -2.28 -0.48 -4.27; Si 2.42 -0.50 -2.43; Si 1.07 -2.17 -4.24; Si -0.98 -1.42 -1.21; Rh -1.21 -2.52 -3.46; Rh 2.17 1.79 -3.46; Rh -1.01 0.92 -0.67; Rh -2.29 1.85 -3.48"}}], "run_times": ["rev-vdW-DF2 single points on a crystal at several volumes in VASP, 3 runs (1 to 8 atoms): 347 to 872 s each on 16 vCPUs (AMD EPYC).", "RPBE single points on a crystal at several volumes in VASP, 3 runs (1 to 8 atoms): 27 to 295 s each on 16 vCPUs (AMD EPYC, Intel Xeon).", "BEEF-vdW single points on a crystal at several volumes in VASP, 3 runs (1 to 8 atoms): 242 to 846 s each on 16 vCPUs (AMD EPYC, Intel Xeon).", "r²SCAN+rVV10 single points on a crystal at several volumes in VASP, 3 runs (1 to 8 atoms): 82 to 819 s each on 16 vCPUs (AMD EPYC).", "a search with the learned potential PET-MAD, 4 runs (64 atoms): 39 to 68 s each on 16 vCPUs (AMD EPYC, Intel Xeon).", "rev-vdW-DF2 relaxation of a slab in VASP, with the learned potential PET-MAD choosing the steps, 5 runs (64 atoms): 782 to 1,160 s each on 16 vCPUs (AMD EPYC, Intel Xeon).", "rev-vdW-DF2 single point on a slab in VASP, with Bader's charges by critic2, 4 runs (64 atoms): 552 to 755 s each on 16 vCPUs (AMD EPYC, Intel Xeon).", "RPBE, BEEF-vdW and r²SCAN+rVV10 single points on a slab in VASP, 4 runs (64 atoms): 2,163 to 3,924 s each on 16 vCPUs (AMD EPYC, Intel Xeon).", "rev-vdW-DF2 test for spin in VASP, 4 runs (64 atoms): 1,547 to 2,726 s each on 16 vCPUs (AMD EPYC)."]}